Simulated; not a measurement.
{"step": "SiH3SiH2* → SiH3* + SiH2*", "face": "Ru(0001)", "about": "Part of a network of reactions for the thermal atomic layer deposition of Ru on itself. The slab was cut from the crystal at rev-vdW-DF2's lattice (a = 2.711, c = 4.276 Å), and is 6.4 Å thick, with its lowest 50% of atoms held. In rev-vdW-DF2's tests of this slab with Cl, CO and an adatom, a finer k-mesh than the energies' moved an energy of adsorption by up to 0.01 eV (0.5%), a wider cell (where the site was the same) by 0.01 eV (0.6%), and more held layers by 0.07 eV (3.3%), where the percentages are of those energies' mean size.", "method": "Plane-wave PAW DFT in our DFT code. rev-vdW-DF2 made the structures and vibrations, from starts that learned potentials proposed, and r²SCAN+rVV10, optB88-vdW and RPBE are single points on those structures. optB88-vdW is close kin to rev-vdW-DF2, so their agreement shows little, and RPBE has no dispersion, so it binds large fragments too weakly. A star marks what is adsorbed. Each fragment is alone in its cell on a clean face, where a film that grows is crowded and rough. Energies are electronic, with no zero-point energy unless they say so. The slab is Ru64, with its lowest 32 atoms held, in a cell of 1.02 nm² by 22.5 Å, with a dipole correction. Its k-mesh is 2×2 shifted for structures and 3×3 shifted for energies, which are extrapolated from a Gaussian smearing of 0.2 eV. Each energy had a search for lower electronic states. rev-vdW-DF2's also tested for a magnet, and the other methods have spin only where it found one. Wavenumbers are with the slab held still, so by the reduced mass the stretch of a bond to one of its atoms is too low, by up to about half where that atom is much the lighter. Reactants and products are each at their lowest found, and apart, from runs that aren't among those timed here. Atoms count as bonded within 1.22 times the sum of their covalent radii plus 0.1 Å, and hollows of different stacking aren't told apart.", "search": "The learned potential PET-MAD began 18 scans and 40 guesses with the bonds half made, and refined the lowest, which it also tried at 24 other places. Another learned potential climbed from 32 copies of the lowest tops. DFT tried 2 of the lowest paths, and a lower one may exist. Moves between sites and conformers are taken to be faster than the step. One calculator jumped between all these structures, which is the likely cause of any warning on its trajectory's energy.", "known_errors": ["Against 15 barriers of small molecules on Ru, Rh, Ir and NiAl, derived from measurements (three are those of functionals that match molecular beams, one of them RPBE), the mean absolute error was 0.41 eV (46% of the mean size) in rev-vdW-DF2, 0.50 (55%) in r²SCAN+rVV10, 0.35 (39%) in optB88-vdW and 0.16 (18%) in RPBE. On average rev-vdW-DF2 put the 7 from the gas 0.56 eV (77%) too low, the 5 splittings on the surface 0.29 eV (31%) too low and the 3 recombinations 0.28 eV (22%) too high. In rev-vdW-DF2, 29 differences between them of over 0.2 eV (0.87 on average) were 58% off, and 86% had the right sign. So rev-vdW-DF2 missed our pass mark (0.2 eV and 25%, with differences under 50% off and 85% right in sign). RPBE met it. Trends between faces are barely tested. No measured case had a halogen, a precursor or a large ligand, or was on Mo or a silicide.", "A random 162 steps were searched again on PET-MAD alone, about three times as hard and from another seed. In rev-vdW-DF2 its top was over 0.1 eV lower (about 14% of a typical barrier) in 24, and that much higher in 11. Only 10 of the lower ones were converged saddles that lead to the products, and those were at most 0.5 eV lower.", "As a test of the program alone, VASP made r²SCAN+rVV10 single points on the same structures for 1099 steps of smaller fragments without spin. Its barriers differed from our DFT code's by a mean 0.004 eV (0.6% of their mean size), and by at most 0.03."], "outcome": "The top is a saddle that was converged on DFT's forces, with a negative curvature along its mode. DFT relaxations from its two sides gave the structures before and after it. Those could stop at 0.05 eV/Å, so either may be a shelf and no true minimum.", "top_above_the_reactants_eV": {"rev-vdW-DF2": 0.3, "r²SCAN+rVV10": 0.35, "optB88-vdW": 0.28, "RPBE": 0.32, "range": "0.07 eV, 22% of their mean size (0.07 eV without RPBE)"}, "reaction_energy_eV": {"rev-vdW-DF2": -0.15, "r²SCAN+rVV10": -0.16, "optB88-vdW": -0.18, "RPBE": -0.17, "range": "0.03 eV, 18% of their mean size (0.03 eV without RPBE)", "signs": "agree"}, "rates": {"about": "By transition-state theory, at kT/h over the highest in free energy of the top and the two sides, with no tunnelling, diffusion or count of equivalent paths. Where two fragments meet, a constant is per site, and is to be multiplied by both coverages. The adsorbate's atoms vibrate harmonically on a rigid slab, with imaginary modes and those under 50 cm⁻¹ raised to that, which understates the entropy of what is loosely bound.", "°C": [200, 300, 400], "forward": {"rev-vdW-DF2_zero_point_change_to_the_top_eV": -0.01, "rev-vdW-DF2_prefactor_over_the_top_at_300_°C_per_s": "4.2e+12", "log10_rate_constant_per_s": {"rev-vdW-DF2": [9.6, 10.1, 10.5], "r²SCAN+rVV10": [9.0, 9.7, 10.1], "optB88-vdW": [9.7, 10.3, 10.6], "RPBE": [9.3, 9.9, 10.3], "range": [0.7, 0.6, 0.5], "range_without_RPBE": [0.7, 0.6, 0.5]}}, "backward": {"rev-vdW-DF2_zero_point_change_to_the_top_eV": 0.01, "rev-vdW-DF2_prefactor_over_the_top_at_300_°C_per_s": "3.0e+12", "log10_rate_constant_per_s": {"rev-vdW-DF2": [7.6, 8.4, 9.0], "r²SCAN+rVV10": [6.9, 7.9, 8.6], "optB88-vdW": [7.5, 8.3, 9.0], "RPBE": [7.1, 8.1, 8.7], "range": [0.7, 0.5, 0.4], "range_without_RPBE": [0.7, 0.5, 0.4]}}}, "in_rev-vdW-DF2": {"apart": {"SiH3SiH2*": "Si to 3 Ru (×2); H to 1 Ru (×3)", "SiH2*": "Si to 3 Ru; H to 1 Ru", "SiH3*": "Si to 3 Ru; H to 1 Ru (×2)"}, "along_the_path": {"before": {"eV_against_the_top_on_the_structures_mesh": -0.3, "parting_Si1–Si4_Å": 2.92, "bonded": "Si to 3 Ru (×2); H to 1 Ru (×3)"}, "top": {"eV_against_the_top_on_the_structures_mesh": 0.0, "parting_Si1–Si4_Å": 3.52, "bonded": "Si to 4 Ru; H to 1 Ru (×3); Si to 3 Ru"}, "after": {"eV_against_the_top_on_the_structures_mesh": -0.24, "parting_Si1–Si4_Å": 4.16, "bonded": "Si to 3 Ru (×2); H to 1 Ru (×3)"}}, "at_the_top": {"bonds_to_the_slab_Å": {"Si1–Ru(s)": [2.28, 2.31, 2.87, 2.98], "H3–Ru(s)": [1.67], "Si4–Ru(s)": [2.35, 2.39, 2.43], "H5–Ru(s)": [1.71], "H7–Ru(s)": [1.71]}, "own_bonds_Å": {"Si1–H2": 1.5, "Si4–H5": 1.79, "Si4–H6": 1.5, "Si4–H7": 1.81}, "bader_charge_e": 0.52, "bader_charges_e": {"Si1": 1.22, "H2": -0.62, "H3": -0.24, "Si4": 1.49, "H5": -0.37, "H6": -0.61, "H7": -0.35}, "work_function_eV": {"clean": 5.3, "with_it": 4.82}, "d_band_centre_of_the_bonded_atoms_when_clean_eV": -1.46, "largest_move_of_a_slab_atom_Å": 0.13, "wavenumbers_cm-1": "124i 183 209 238 349 355 386 404 431 450 480 505 563 638 787 839 1646 1660 1774 2108 2130", "structure_Å": "Si1 0.00 0.00 1.81; H2 -0.05 0.06 3.30; H3 -0.92 1.67 1.69; Si4 2.13 2.81 1.83; H5 0.70 3.90 1.76; H6 2.11 2.80 3.33; H7 3.57 3.89 1.76; Ru(s) 0.79 -1.12 -0.01; Ru(s) -0.68 1.37 0.07; Ru(s) 2.09 1.24 0.09; Ru(s) -1.99 -1.07 0.05; Ru(s) 0.72 3.69 0.06; Ru(s) 3.49 3.66 0.07"}}, "run_times": ["a search for a fragment's poses with the learned potential PET-MAD (71 atoms): 113 s on 16 vCPUs (AMD EPYC).", "a search for a step's saddles with the learned potential PET-MAD (71 atoms): 1,159 s on 16 vCPUs (AMD EPYC).", "rev-vdW-DF2 search for a saddle and its ends in our DFT code, with the learned potential PET-MAD choosing the steps (71 atoms): 814 s on 16 vCPUs (AMD EPYC).", "rev-vdW-DF2 relaxation of a slab in our DFT code (64 atoms): 29 s on 16 vCPUs (AMD EPYC).", "rev-vdW-DF2 single point on a slab in our DFT code, with a search for lower electronic states, 3 runs (64 to 71 atoms): 16 to 350 s each on 16 vCPUs (AMD EPYC).", "r²SCAN+rVV10 single point on a slab in our DFT code, with a search for lower electronic states, 2 runs (64 to 71 atoms): 130 to 176 s each on 16 vCPUs (AMD EPYC).", "optB88-vdW single point on a slab in our DFT code, with a search for lower electronic states, 2 runs (64 to 71 atoms): 32 to 67 s each on 16 vCPUs (AMD EPYC).", "RPBE single point on a slab in our DFT code, with a search for lower electronic states, 2 runs (64 to 71 atoms): 24 to 48 s each on 16 vCPUs (AMD EPYC).", "searches for saddles and their ends with a learned potential, and not DFT (71 atoms): 12 s on one shared H100.", "rev-vdW-DF2 force constants of an adsorbate by finite differences in our DFT code, 2 runs (71 atoms): 294 to 458 s each on 16 vCPUs (AMD EPYC)."]}